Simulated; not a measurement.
{"formula": "Bi4Te5S", "space_group": "Cm", "property": "large polarons", "method": {"name": "r²SCAN+rVV10, by Fröhlich's model and Feynman's solution of it, from the band masses, the Born charges and the vibrations at Γ, with the response to a field in r²SCAN", "program": "dft", "known_error": "In our tests on six simple semiconductors and halides, the electrons' coupling lay within 20% of the value that follows from measurements in five (listed by Devreese, arXiv:cond-mat/0004497) and was half of it in CuCl (whose measured phonon we took from memory), and holes, edges of d or f bands and compounds of Pb, Bi or Po weren't tested."}, "notes": ["Spin–orbit coupling is left out. Where an edge is made of the levels of Bi or Te, other than s levels, it can change that carrier's mass severalfold, and the other values change with the mass.", "Masses are in electron masses, at the polar phonons' energy from each band edge, and α is the Fröhlich coupling. The model leaves out short-range forces, which can trap a carrier whatever its α.", "Here k is in the reciprocal vectors of the cell that is given.", "The remaining notes are on the crystal's structure and ground state.", "Without spin–orbit coupling, the gap in r²SCAN+rVV10 of a compound of Pb, Bi or Po can be far wider than the real one, as it is in PbTe and Bi₂Te₃.", "With spin–orbit coupling a gap in r²SCAN+rVV10 is usually too narrow, so it needn't be nearer the real one than the gap without."], "caution": "Some of these results are doubtful; see the notes after them.", "structure": {"cell": {"a": 20.866, "b": 4.335, "c": 7.49, "beta": 97.09}, "sites": [["Bi", "2a", 0, 0, 0], ["Bi", "2a", 0.2017, 0, 0.4103], ["Bi", "2a", 0.4974, 0, 0.5204], ["Bi", "2a", 0.6968, 0, 0.9108], ["Te", "2a", 0.0997, 0, 0.7068], ["Te", "2a", 0.2827, 0, 0.0997], ["Te", "2a", 0.5962, 0, 0.21], ["Te", "2a", 0.7838, 0, 0.6107], ["Te", "2a", 0.9161, 0, 0.3146], ["S", "2a", 0.4359, 0, 0.8204]], "relaxed_in": "r²SCAN+rVV10", "starting_structure": "a calculated one, made by putting other elements into a structure from the Materials Project or the Crystallography Open Database and relaxing it with the learned potential PET-OMat"}, "values": {"electron_frohlich_coupling": 0.414, "electron_polaron_binding_meV": 6.3, "electron_polaron_mass_m_e": 0.19, "hole_frohlich_coupling": 0.415, "hole_polaron_binding_meV": 6.4, "hole_polaron_mass_m_e": 0.2, "mean_longitudinal_polar_phonon_meV": 15}, "ground_state": {"method": "r²SCAN+rVV10", "program": "dft", "energy_above_hull_meV_per_atom": 28, "magnetic_order": "none"}, "notes_on_the_results": {"notes": ["ε∞ is 22.24 and ε₀ is 82.2, and 1/ε∞ − 1/ε₀, as a mean over directions, is 0.0310. The longitudinal polar modes that screen most lie between 11 and 25 meV.", "Electrons, at Γ: the conductivity mass is 0.17, and α uses ⟨√m⟩² = 0.20. Summed over the polar modes, α is 0.41, and with a mean phonon of 15 meV the length √(ħ/2mω) is 35.6 Å. The polaron is bound by 6.3 meV, and its mass is 0.19. With the band's anisotropy, the coupling is taken to add to the polaron's mass as α = 0.50 would in a round band. By direction and band, the masses run from about 0.11 to 0.69 or more, so one mass stands for them only roughly.", "Holes, at Γ: the conductivity mass is 0.18, and α uses ⟨√m⟩² = 0.20. Summed over the polar modes, α is 0.41, and with a mean phonon of 15 meV the length √(ħ/2mω) is 35.5 Å. The polaron is bound by 6.4 meV, and its mass is 0.20. With the band's anisotropy, the coupling is taken to add to the polaron's mass as α = 0.46 would in a round band. By direction and band, the masses run from about 0.11 to 0.41 or more, so one mass stands for them only roughly. Another valley at a point near k = (0.71, 0.09, 0.07), 0.13 eV further from the gap, is left out.", "With so narrow a calculated gap, ε∞ and a light band's mass can be far off, and the polarons' values with them.", "Spin–orbit coupling closes the gap in r²SCAN+rVV10, so these values, which leave it out, may be far off."]}, "run_times": {"this_property": ["r²SCAN+rVV10 finite-difference Γ-point phonons with their ground state (10 atoms, 135 k-points): 5.3 min on 16 vCPUs (AMD EPYC).", "r²SCAN DFPT permittivity and Born charges with their ground state (10 atoms, 135 k-points, further k-points of its own for the field's response): 10 min on 4 vCPUs (Intel Xeon 6975P-C).", "r²SCAN+rVV10 single point with band energies, 3 runs (10 atoms, 80 k-points): from 7 s (bands at 15 k-points) to 19 s (bands at 105 k-points) on 16 vCPUs (AMD EPYC), summing to 35 s.", "Together these used 2.3 vCPU-hours."]}}